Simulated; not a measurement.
{"material": "Hf0.5Zr0.5O2 with Y on 12.5% of the cation sites and compensating vacancies on 3.12% of the O sites, stress-free", "series": ["Hf0.5Zr0.5O2 with 4 X on cation sites and 2 anion vacancies, in a cell of 32 formula units, stress-free: the element X changes", "Hf0.5Zr0.5O2 with 2n Y on cation sites and n anion vacancies, in a cell of 32 formula units, stress-free: the number n changes", "Fluorite oxides with 4 Y on cation sites and 2 anion vacancies, in a cell of 32 formula units, stress-free: the host changes"], "method": "Plane-wave PAW DFT in our DFT code, with static nuclei, in a neutral periodic cell of 32 formula units, Hf14Zr14Y4O62. Structures were searched with the learned potential PET-MAD, which also proposed the steps, and relaxed on r²SCAN+rVV10's forces at the k-point (¼, ¼, ¼). Values in r²SCAN, PBEsol and LDA are each relaxed again in that functional, on its own lattice, and HSE06's are single points on the r²SCAN+rVV10 structures. Energies, gaps and charges are taken on four k-points that include Γ, after a search for lower electronic states, which also tries spin in the main method, and in the others if the gap is narrow. A gap is between the last filled and the first empty level there, a defect's included. The smooth cutoff is centred at 570 eV, or 510 eV in HSE06. The cell's edges are free and its angles held. The polar phase's long axis is a, its polar and spacer layers alternate along b, and its polar axis is c. Space groups are those of the pure oxides. The starting state was tested for a plateau by relaxing its atoms further, towards 0.001 eV/Å, and then its cell if they moved, and any fall of over 0.5 meV per formula unit was kept. The reversed states and any minimum on a route weren't tested so. The cations are in one fixed quasi-random arrangement. Coordinations are Hoppe's effective ones, with their weighted bond lengths. The dopants' and vacancies' sites aren't searched again in the reversed state, so it can differ in energy. Uniform reversal is a climbing elastic band on which the rows of anions along c are held in step, as is the ions' net shift along a and b. The atoms are otherwise free. A barrier is its top over the starting state. That top wasn't tested for a second unstable direction, so a lower way may lie beside it. The polarisation is half the charge that a reversal moves along c, by Berry phases. Those phases, and the images' and the reversed state's energies, are at (¼, ¼, ¼). The steepest slope is the field along c at which the band's own path would run downhill throughout. Nothing is relaxed in a field, so it only estimates the intrinsic coercive field. Real films switch by nuclei and moving walls, at lower fields. The free path holds no atoms, and its barrier depends on the cell's size. It was searched with PET-MAD, on which its way between the saddles rests. The other methods have only the saddle that is highest in the main one.", "known_errors": ["The checks against measurements give mean differences, for r²SCAN+rVV10 unless another method is named. Our marks were set beforehand. A value's is in brackets, and changes between compositions or stresses have to be within 50% of their size, with 80% going the right way.", "The polarisation by the tetragonal route, against spontaneous ones inferred from Y-doped HfO2 films: 12% off on 3 values (mark 20%). This met our marks.", "That polarisation, against √3 times the remanent one of (111) HfO2 films with Ce, Y or Zr: 2.1 times as large on 5 values (mark 20%); the changes are 46% off; 2 of 2 go the right way. This missed our marks. A remanent value counts only the part of a film that is polar and switches.", "The steepest slope of a uniform reversal's energy against its polarisation, on the route where it's least, against the coercive fields along c of (111) HfO2 films with Ce, Y or Zr: 7.7 times as large on 5 values (mark 50%). This missed our marks. Films switch by nuclei and moving walls.", "Barriers have no measured values. Other dopants weren't checked, nor the effects of vacancies or strain.", "VASP's r²SCAN+rVV10 differs by 4% on 22 barriers (of 74 meV per formula unit on average).", "In undoped crystals, on 24 barriers (of 106 meV per formula unit on average), the differences from the RPA are 5% for r²SCAN+rVV10, 7% for r²SCAN, 5% for PBEsol, 9% for LDA and 12% for HSE06.", "The free path is searched twice, the second time harder, and the lower sound one is kept. ", "Our DFT code warns that the Berry phases' mesh is coarse, but 2×2×4 k-points changed 15 polarisations by 0.3% at most.", "Another quasi-random arrangement of the dopants changed 48 uniform barriers by 11% on average, and 37 meV per formula unit at most."], "doubts": ["Some of these results are doubtful; see the notes after them."], "starting_state": {"r²SCAN+rVV10": {"a_b_c_A": [5.255, 5.079, 5.126], "volume_per_cation_site_A3": 34.2, "by_element": {"Y": {"coordination": 6.8, "bond_A": 2.287, "bader_charge_e": 2.25}, "Hf": {"bond_A": 2.122, "bader_charge_e": 2.72}, "Zr": {"coordination": 6.6, "bond_A": 2.143, "bader_charge_e": 2.68}, "O": {"coordination": 3.4, "bond_A": 2.144, "bader_charge_e": -1.36}}, "mean_anion_shifts_from_fluorite_A": {"tetragonal_along_a": 0.306, "polar_along_c": 0.234, "antipolar_along_c": 0.228}}, "gap_eV": {"r²SCAN+rVV10": 4.18, "HSE06": 5.31}}, "uniform_reversal": {"by the tetragonal structure": {"motion": "The threefold oxygens go back through their fluorite sites, and the same layers end polar.", "no_band_to_a_reversed_state": "In r²SCAN+rVV10 the reversed state relaxed to a structure nearer to the tetragonal phase. It ended 0.28 Å rms from the pure tetragonal phase, with 1 atom over 0.7 Å from its sites, and 17% of the way to the polar phase.", "barrier_to_the_tetragonal_phase_meV_per_formula_unit": {"r²SCAN+rVV10": 18.8, "HSE06": 20.6}, "r²SCAN+rVV10": {"tetragonal_minimum": "yes", "anions'_mean_travel_against_the_cations_A": 0.199, "effective_charge_of_an_anion_over_that_travel_e": -1.95, "images": {"charge_switched_uC_per_cm2": [0.0, 4.9, 10.5, 17.2, 23.4, 30.2, 35.1], "energy_meV_per_formula_unit": [0.0, 4.8, 14.1, 18.7, 14.4, 4.0, -1.6], "largest_force_left_eV_per_A": 0.06}}, "top": {"r²SCAN+rVV10": {"a_b_c_A": [5.201, 5.1, 5.127], "volume_per_cation_site_A3": 33.99, "by_element": {"Y": {"coordination": 6.9, "bond_A": 2.288, "bader_charge_e": 2.25}, "Hf": {"coordination": 6.4, "bond_A": 2.122, "bader_charge_e": 2.73}, "Zr": {"coordination": 6.6, "bond_A": 2.15, "bader_charge_e": 2.69}, "O": {"coordination": 3.3, "bond_A": 2.15, "bader_charge_e": -1.37}}, "mean_anion_shifts_from_fluorite_A": {"tetragonal_along_a": 0.24, "polar_along_c": 0.129, "antipolar_along_c": 0.1}}, "gap_eV": {"r²SCAN+rVV10": 4.36, "HSE06": 5.5}}}, "with the layers changing roles": {"motion": "The spacer layers turn polar as the polar ones turn into spacers. Halfway is the Pbcn structure, or the tetragonal one where the antipolar shift vanishes.", "no_band_to_a_reversed_state": "In r²SCAN+rVV10 the reversed state relaxed to a structure nearer to the tetragonal phase. It ended 0.28 Å rms from the pure tetragonal phase, with 1 atom over 0.7 Å from its sites, and 17% of the way to the polar phase."}, "across the cation planes": {"motion": "The threefold oxygens go on through a plane of cations, by the Pbcm structure. That moves charge the opposite way to the other two routes.", "barrier_meV_per_formula_unit": {"r²SCAN+rVV10": 167.5, "r²SCAN": 175.2, "PBEsol": 164.2, "HSE06": 191.6}, "polarisation_uC_per_cm2": {"r²SCAN+rVV10": 70.7, "r²SCAN": 71.0, "PBEsol": 70.6}, "steepest_slope_as_a_field_there_and_back_MV_per_cm": {"r²SCAN+rVV10": [21.2, 29.3], "r²SCAN": [22.1, 29.7], "PBEsol": [21.4, 28.5]}, "reversed_state's_energy_meV_per_formula_unit": {"r²SCAN+rVV10": 21.8, "r²SCAN": 22.1, "PBEsol": 19.9}, "r²SCAN+rVV10": {"anions'_mean_travel_against_the_cations_A": 0.778, "effective_charge_of_an_anion_over_that_travel_e": -2.0, "images": {"charge_switched_uC_per_cm2": [0.0, 6.3, 13.9, 23.2, 35.9, 51.4, 70.9, 83.9, 97.8, 111.0, 120.2, 127.5, 134.3, 141.5], "energy_meV_per_formula_unit": [0.0, 6.4, 35.7, 76.0, 118.1, 154.6, 167.4, 161.5, 142.3, 119.7, 102.1, 71.0, 30.4, 21.8], "largest_force_left_eV_per_A": 0.04}}, "top": {"r²SCAN+rVV10": {"a_b_c_A": [5.285, 5.019, 5.084], "volume_per_cation_site_A3": 33.71, "by_element": {"Y": {"coordination": 6.4, "bond_A": 2.279, "bader_charge_e": 2.24}, "Hf": {"coordination": 6.0, "bond_A": 2.101, "bader_charge_e": 2.7}, "Zr": {"coordination": 6.3, "bond_A": 2.141, "bader_charge_e": 2.67}, "O": {"coordination": 3.1, "bond_A": 2.124, "bader_charge_e": -1.36}}, "mean_anion_shifts_from_fluorite_A": {"tetragonal_along_a": 0.338, "polar_along_c": 0.622, "antipolar_along_c": 0.62}}, "gap_eV": {"r²SCAN+rVV10": 3.71, "HSE06": 4.8}}}}, "lowest_free_path_found": {"search": "PET-MAD relaxed 2 paths, towards 1 reversed state. The one that was kept, by its r²SCAN+rVV10 top, began as the route across the cation planes, taken by single rows of oxygen. It has 14 high summits in PET-MAD, of which r²SCAN+rVV10 refined 1.", "barrier_meV_per_formula_unit": {"r²SCAN+rVV10": 68.7, "r²SCAN": 66.1, "PBEsol": 62.8, "LDA": 67.9, "HSE06": 66.8}, "r²SCAN+rVV10": {"barrier_eV_per_cell": 2.2, "barrier_over_the_lowest_uniform_one": 0.41, "rows_of_oxygen_at_the_top": {"under a fifth of the way": 1, "on their way": 2, "over four fifths of the way": 5}}, "top": {"r²SCAN+rVV10": {"a_b_c_A": [5.232, 5.089, 5.167], "volume_per_cation_site_A3": 34.4, "by_element": {"Y": {"coordination": 6.7, "bond_A": 2.284, "bader_charge_e": 2.25}, "Hf": {"coordination": 6.3, "bond_A": 2.116, "bader_charge_e": 2.72}, "Zr": {"bond_A": 2.142, "bader_charge_e": 2.68}, "O": {"coordination": 3.3, "bond_A": 2.142, "bader_charge_e": -1.36}}, "mean_anion_shifts_from_fluorite_A": {"tetragonal_along_a": 0.218, "polar_along_c": 0.822, "antipolar_along_c": 0.832}}, "gap_eV": {"r²SCAN+rVV10": 4.26, "HSE06": 5.36}}}, "changes": {"from": "Hf0.5Zr0.5O2, stress-free", "the barrier to uniform reversal across the cation planes, in meV per formula unit": {"r²SCAN+rVV10": 19.3, "r²SCAN": 13.4, "PBEsol": 11.8, "HSE06": 10.1, "methods_agree_on_the_sign": "yes among these, but there is no value in LDA"}, "the barrier on the lowest free path found, in meV per formula unit": {"HSE06": -1.0, "methods_agree_on_the_sign": "too close to tell"}, "the polarisation that reverses across the cation planes, in μC/cm²": {"r²SCAN+rVV10": 3.4, "r²SCAN": 2.5, "PBEsol": 3.6, "methods_agree_on_the_sign": "yes among these, but there is no value in LDA"}}, "r²SCAN+rVV10_structure_at_the_top_across_the_cation_planes": {"cell_A": [[10.57, 0.0, 0.0], [0.0, 10.038, 0.0], [0.0, 0.0, 10.167]], "fractional_positions": {"Y": "0.0096 0.0073 0.9791; 0.2447 0.5066 0.2146; 0.5116 0.5151 0.4705; 0.4892 0.7456 0.7364", "Hf": "0.0184 0.0096 0.4841; 0.9816 0.2389 0.7290; 0.0170 0.5112 0.4951; 0.9887 0.7289 0.2283; 0.2526 0.2346 0.4678; 0.2467 0.7274 0.4758; 0.4850 0.2447 0.2230; 0.4908 0.2309 0.7309; 0.5117 0.5147 0.9781; 0.4905 0.7422 0.2120; 0.7336 0.0156 0.7020; 0.7639 0.2252 0.9685; 0.7767 0.2533 0.4700; 0.7654 0.7293 0.9700", "Zr": "0.9853 0.2386 0.2292; 0.0131 0.5094 0.9751; 0.9779 0.7438 0.7357; 0.2339 0.0083 0.2114; 0.2347 0.0121 0.7242; 0.2633 0.2395 0.9642; 0.2359 0.5085 0.7293; 0.2647 0.7478 0.9713; 0.5156 0.0129 0.9899; 0.5262 0.0295 0.4696; 0.7393 0.0058 0.2334; 0.7378 0.5138 0.2413; 0.7292 0.5081 0.7107; 0.7693 0.7430 0.4717", "O": "0.1321 0.1642 0.1041; 0.1262 0.1389 0.3513; 0.1229 0.1520 0.6012; 0.1250 0.1466 0.8453; 0.0555 0.4170 0.1977; 0.2049 0.4231 0.5179; 0.0548 0.4217 0.7176; 0.1876 0.4219 0.9679; 0.1220 0.6579 0.0957; 0.1224 0.6347 0.3544; 0.1199 0.6538 0.6057; 0.1245 0.6444 0.8481; 0.0593 0.9141 0.2183; 0.2191 0.9221 0.4918; 0.0568 0.9258 0.7064; 0.2044 0.9327 0.9907; 0.3766 0.1073 0.1021; 0.3774 0.1015 0.3490; 0.3785 0.1394 0.5932; 0.3827 0.0964 0.8529; 0.3483 0.3486 0.3310; 0.3225 0.3277 0.7738; 0.4201 0.3451 0.0497; 0.3816 0.6118 0.0949; 0.3821 0.6437 0.3507; 0.3643 0.6251 0.5992; 0.3762 0.5901 0.8526; 0.3157 0.8344 0.2087; 0.2976 0.8337 0.7657; 0.4581 0.8247 0.9800; 0.6259 0.1480 0.1044; 0.6270 0.1631 0.3531; 0.6288 0.1678 0.5923; 0.6236 0.1259 0.8474; 0.5669 0.4227 0.2572; 0.7074 0.4341 0.4852; 0.5477 0.4158 0.6960; 0.6662 0.3928 0.9617; 0.6278 0.6347 0.1000; 0.6305 0.6628 0.3468; 0.6312 0.6578 0.5961; 0.6311 0.6334 0.8537; 0.5550 0.9261 0.2601; 0.7024 0.9336 0.4707; 0.5420 0.9418 0.6586; 0.6933 0.9120 0.0146; 0.8687 0.1125 0.1078; 0.8818 0.0931 0.3551; 0.8784 0.1021 0.5968; 0.8627 0.0968 0.8413; 0.8103 0.3286 0.2612; 0.9607 0.3233 0.4744; 0.8058 0.3232 0.7095; 0.9334 0.3237 0.9578; 0.8712 0.6018 0.1000; 0.8844 0.5956 0.3551; 0.8770 0.6068 0.6012; 0.8699 0.5862 0.8447; 0.8152 0.8236 0.2462; 0.9523 0.8258 0.4809; 0.7923 0.8308 0.7326; 0.9418 0.8076 0.9452"}}, "notes_on_the_results": {"doubts": ["In LDA, the reversed state of the route across the cation planes relaxed to a structure nearer to the cubic phase. It ended 0.25 Å rms from the pure cubic phase, with 1 atom over 0.7 Å from its sites, and 14% of the way to the monoclinic phase."]}, "run_times": ["tighter r²SCAN+rVV10 relaxations of the phases in our DFT code, 12 runs (94 atoms): 69 to 1,141 s each on 8 vCPUs (AMD EPYC, Intel Xeon).", "one route's r²SCAN+rVV10 relaxations and elastic bands in our DFT code, with starts and steps from PET-MAD, 3 runs (94 atoms): 408 to 1,227 s each on 4 vCPUs (AMD EPYC).", "a search for paths with PET-MAD, and its r²SCAN+rVV10 saddles in our DFT code (94 atoms): 1,000 s on 8 vCPUs (AMD EPYC).", "a search for paths with PET-MAD, and its r²SCAN+rVV10 saddles in our DFT code (94 atoms): 683 s on 16 vCPUs (AMD EPYC).", "r²SCAN+rVV10 single points in our DFT code, with a search for lower electronic states and Bader charges (94 atoms): 927 s on 16 vCPUs (AMD EPYC).", "the phases, bands and saddle relaxed again in r²SCAN, in our DFT code, with steps from PET-MAD (94 atoms): 803 s on 8 vCPUs (AMD EPYC).", "tighter r²SCAN relaxations of the phases in our DFT code (94 atoms): 222 s on 8 vCPUs (AMD EPYC).", "r²SCAN single points in our DFT code, with a search for lower electronic states (94 atoms): 294 s on 16 vCPUs (AMD EPYC).", "the phases, bands and saddle relaxed again in PBEsol, in our DFT code, with steps from PET-MAD (94 atoms): 773 s on 8 vCPUs (AMD EPYC).", "tighter PBEsol relaxations of the phases in our DFT code (94 atoms): 147 s on 8 vCPUs (AMD EPYC).", "PBEsol single points in our DFT code, with a search for lower electronic states (94 atoms): 81 s on 16 vCPUs (AMD EPYC).", "the phases, bands and saddle relaxed again in LDA, in our DFT code, with steps from PET-MAD (94 atoms): 389 s on 8 vCPUs (AMD EPYC).", "tighter LDA relaxations of the phases in our DFT code (94 atoms): 127 s on 8 vCPUs (AMD EPYC).", "LDA single points in our DFT code, with a search for lower electronic states (94 atoms): 48 s on 16 vCPUs (AMD EPYC).", "HSE06 single points in our DFT code, with a search for lower electronic states (94 atoms): 60 s on one H200.", "r²SCAN+rVV10 single points in our DFT code, with a search for lower electronic states and Berry phases (94 atoms): 787 s on 8 vCPUs (AMD EPYC).", "r²SCAN single points in our DFT code, with a search for lower electronic states and Berry phases (94 atoms): 411 s on 16 vCPUs (AMD EPYC).", "PBEsol single points in our DFT code, with a search for lower electronic states and Berry phases (94 atoms): 123 s on 16 vCPUs (AMD EPYC).", "r²SCAN+rVV10 single points in our DFT code, with a search for lower electronic states, 2 runs (94 atoms): 147 to 149 s each on 8 vCPUs (AMD EPYC)."]}